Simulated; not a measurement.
{"formula": "C13H9N5O5Zn", "space_group": "C2/c", "property": "electric field gradients and quadrupole couplings", "method": {"name": "r²SCAN+rVV10", "program": "dft", "known_error": "In our tests on 74 crystals, 83 quadrupole couplings of various elements lay typically 10% from the measured ones, and within 25% four times in five, though small ones can be far off."}, "notes": ["The gradients are for atoms at rest. Vzz is the tensor's principal value of largest size. A coupling is the size of eQVzz/h, for the isotope's tabulated quadrupole moment Q (Stone, IAEA, INDC(NDS)-0833, 2021). A site's number counts its element's sites in the structure's order.", "Our tests had no ²H, and no ¹⁴N in a molecule. Where water or a CH₃, NH₃ or NH₄ group turns, a measured coupling is an average, and can be far smaller.", "The remaining notes are on the crystal's structure and ground state.", "The gap in r²SCAN+rVV10 is typically 20 to 30% too narrow, by our tests."], "caution": "Some of these results are doubtful; see the notes after them.", "values": {"sites": {"Zn": {"Vzz_1e21_V_per_m2": 9.12, "asymmetry": 0.86, "isotope": "67Zn", "quadrupole_coupling_size_MHz": 26.9, "highest_NQR_line_MHz": 7.28}, "C1": {"Vzz_1e21_V_per_m2": 3.57, "asymmetry": 0.27}, "C2": {"Vzz_1e21_V_per_m2": 2.78, "asymmetry": 0.23}, "C3": {"Vzz_1e21_V_per_m2": 1.78, "asymmetry": 0.15}, "C4": {"Vzz_1e21_V_per_m2": 2.4, "asymmetry": 0.24}, "C5": {"Vzz_1e21_V_per_m2": -3.01, "asymmetry": 0.16}, "C6": {"Vzz_1e21_V_per_m2": -2.7, "asymmetry": 0.65}, "C7": {"Vzz_1e21_V_per_m2": -2.2, "asymmetry": 0.11}, "C8": {"Vzz_1e21_V_per_m2": -2.39, "asymmetry": 0.15}, "O1": {"Vzz_1e21_V_per_m2": 23.3, "asymmetry": 0.8, "isotope": "17O", "quadrupole_coupling_size_MHz": 14.4, "highest_NQR_line_MHz": 3.94}, "O2": {"Vzz_1e21_V_per_m2": -12.4, "asymmetry": 0.66, "isotope": "17O", "quadrupole_coupling_size_MHz": 7.7, "highest_NQR_line_MHz": 2.16}, "O3": {"Vzz_1e21_V_per_m2": -20.8, "asymmetry": 0.97, "isotope": "17O", "quadrupole_coupling_size_MHz": 12.9, "highest_NQR_line_MHz": 3.42}, "N1": {"Vzz_1e21_V_per_m2": 0.78, "asymmetry": 0.16, "Vzz_axis": "along b (towards a neighbouring O)", "isotope": "14N", "quadrupole_coupling_size_MHz": 0.386, "highest_NQR_line_MHz": 0.304}, "N2": {"Vzz_1e21_V_per_m2": -5.17, "asymmetry": 0.4, "Vzz_axis": "at 52° to its shortest bond (to C)", "isotope": "14N", "quadrupole_coupling_size_MHz": 2.56, "highest_NQR_line_MHz": 2.17}, "N3": {"Vzz_1e21_V_per_m2": -4.96, "asymmetry": 0.26, "Vzz_axis": "at 88° to its shortest bond (to C)", "isotope": "14N", "quadrupole_coupling_size_MHz": 2.45, "highest_NQR_line_MHz": 2.0}, "H1": {"Vzz_1e21_V_per_m2": 2.84, "asymmetry": 0.11, "isotope": "2H", "quadrupole_coupling_size_MHz": 0.196, "highest_NQR_line_MHz": 0.153}, "H2": {"Vzz_1e21_V_per_m2": 2.89, "asymmetry": 0.12, "isotope": "2H", "quadrupole_coupling_size_MHz": 0.2, "highest_NQR_line_MHz": 0.156}, "H3": {"Vzz_1e21_V_per_m2": 2.89, "asymmetry": 0.07, "isotope": "2H", "quadrupole_coupling_size_MHz": 0.2, "highest_NQR_line_MHz": 0.154}, "H4": {"Vzz_1e21_V_per_m2": 2.94, "asymmetry": 0.09, "isotope": "2H", "quadrupole_coupling_size_MHz": 0.203, "highest_NQR_line_MHz": 0.157}, "H5": {"Vzz_1e21_V_per_m2": 2.83, "asymmetry": 0.12, "isotope": "2H", "quadrupole_coupling_size_MHz": 0.196, "highest_NQR_line_MHz": 0.153}}}, "structure": {"cell": {"a": 12.258, "b": 13.671, "c": 7.482, "beta": 94.46}, "sites": [["Zn", "4a", 0, 0, 0], ["C", "4e", 0, 0.1753, 0.25], ["C", "4e", 0, 0.2854, 0.25], ["C", "4e", 0, 0.4886, 0.25], ["C", "8f", 0.0812, 0.3355, 0.1676], ["C", "8f", 0.0838, 0.4372, 0.1765], ["C", "8f", 0.178, 0.4104, 0.5867], ["C", "8f", 0.2204, 0.1079, 0.466], ["C", "8f", 0.2289, 0.0483, 0.9234], ["O", "4e", 0, 0.9113, 0.25], ["O", "8f", 0.0398, 0.134, 0.1199], ["O", "8f", 0.0881, 0.227, 0.7497], ["N", "4e", 0, 0.817, 0.25], ["N", "8f", 0.1632, 0.0215, 0.4715], ["N", "8f", 0.1726, 0.4896, 0.113], ["H", "4e", 0, 0.5677, 0.25], ["H", "8f", 0.1109, 0.3618, 0.6058], ["H", "8f", 0.1416, 0.2941, 0.1015], ["H", "8f", 0.1849, 0.1761, 0.5038], ["H", "8f", 0.2059, 0.1239, 0.9042]], "relaxed_in": "r²SCAN+rVV10", "starting_structure": "a measured one from the Crystallography Open Database"}, "ground_state": {"method": "r²SCAN+rVV10", "program": "dft", "energy_above_hull_meV_per_atom": 321, "magnetic_order": "none"}, "notes_on_the_results": {"notes": ["By Löwdin's projections, N1's p orbital along the axis of Vzz holds 0.98 electrons, and the two across it 1.06 each on average; N2's p orbital along the axis of Vzz holds 1.55 electrons, and the two across it 1.22 each on average; N3's p orbital along the axis of Vzz holds 1.46 electrons, and the two across it 1.20 each on average. These counts move charge from anions to cations, so they compare only between sites with like neighbours, and to about 0.03 electron. In our tests such counts followed large changes of a gradient, but not always those of about 10%.", "Where the asymmetry is near 1, Vzz's sign and axis say little."]}, "run_times": {"this_property": ["r²SCAN+rVV10 single point with electric field gradients (66 atoms, 64 k-points): 22 s on 16 vCPUs (AMD EPYC).", "r²SCAN+rVV10 single point (66 atoms, 64 k-points): 42 s on 16 vCPUs (AMD EPYC).", "Together these used 17 vCPU-minutes."]}}